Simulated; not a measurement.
{"formula": "Pd3SnTe", "space_group": "Pmc2_1", "property": "relaxed structure and formation energy", "method": {"name": "r²SCAN", "program": "dft", "known_error": "On compounds other than oxides and halides in our tests, it missed measured formation enthalpies by 0.06 eV per atom and volumes by 1.6% on average. Its competing phases and elements may have used any of our builds. Put on one zero, their energies agreed within 0.13 meV per atom in nine of ten, but about one magnetic run in fifty ended in another state."}, "notes": ["A learned potential took the relaxation's first steps, and DFT finished it. No distortion of lower symmetry was looked for, except any that an order of spins or orbitals brings, so the crystal may be unstable against one.", "The values with spin–orbit coupling rest on a further run, with no atom moved. All the others leave it out.", "The hull is built from a list of measured and predicted phases of these elements, in the same method. Most of those were relaxed by a learned potential and then loosely by DFT, which in a few left the potential's cell as it was.", "In our tests the cohesive energies of 22 transition metals missed by 0.4 eV per atom on average, and a compound carries its elements' errors in proportion.", "The states at the Fermi level are averaged over about 0.1 eV.", "A label such as Pd1 counts that element's sites, in the structure's order.", "The formation energy is relative to fcc Pd (ferromagnetic in r²SCAN, unlike the real metal; the moments lower that metal by about 10 meV per Pd atom), grey Sn and trigonal Te.", "Our list of phases has no other structure of this formula, so none was compared."], "values": {"formation_energy_eV_per_atom": -0.376, "energy_above_hull_meV_per_atom": 91, "cohesive_energy_eV_per_atom": 3.94, "band_gap_eV": 0.0, "states_at_fermi_level_per_eV_per_atom": 0.45, "unenhanced_sommerfeld_coefficient_mJ_per_K2_per_mol_of_atoms": 1.06, "density_g_per_cm3": 9.3, "volume_Å3_per_atom": 20.19, "magnetic_order": "none", "formation_energy_with_spin_orbit_eV_per_atom": -0.366, "band_gap_with_spin_orbit_eV": 0.0, "states_at_fermi_level_with_spin_orbit_per_eV_per_atom": 0.45, "dimensions_of_bonding": 3, "is_polar": true, "nearest_neighbours_Å": {"Pd–Te": 2.67, "Pd–Sn": 2.68}, "neighbours": {"Pd1": "4 Sn (2 at 2.72 and 2 at 2.93 Å), 1 Te at 2.77 Å and 8 Pd (6 at 2.88 to 2.93 and 2 at 3.32 Å)", "Pd2": "2 Sn at 2.68 Å, 3 Te (1 at 2.73, 1 at 2.80 and 1 at 2.94 Å) and 4 Pd (1 at 2.91, 1 at 2.93 and 2 at 3.05 Å)", "Pd3": "2 Te at 2.67 Å, 3 Sn (1 at 2.70, 1 at 2.75 and 1 at 2.99 Å) and 6 Pd (2 at 2.93, 2 at 3.05 and 2 at 3.32 Å)", "Sn": "9 Pd at 2.68 to 2.99 Å", "Te": "6 Pd at 2.67 to 2.94 Å"}, "shortest_distances_of_other_pairs_Å": {"Sn–Sn": 3.46}, "lowest_mixture_of_other_formulas": [{"formula": "Pd5SnTe2", "space_group": "I4/mmm", "share_of_atoms": 0.64, "formation_energy_eV_per_atom": -0.447, "structure_is_from": "Alexandria"}, {"formula": "Pd2Sn", "space_group": "Pnma", "share_of_atoms": 0.24, "formation_energy_eV_per_atom": -0.528, "structure_is_from": "the Materials Project"}, {"formula": "PdSnTe", "space_group": "Pbca", "share_of_atoms": 0.12, "formation_energy_eV_per_atom": -0.449, "structure_is_from": "the Materials Project"}], "energy_above_that_mixture_meV_per_atom": 91}, "structure": {"cell": {"a": 4.399, "b": 8.303, "c": 5.528}, "sites": [["Pd", "2a", 0, 0.0485, 0], ["Pd", "2a", 0, 0.2935, 0.3814], ["Pd", "2b", 0.5, 0.2052, 0.7396], ["Sn", "2b", 0.5, 0.125, 0.2667], ["Te", "2a", 0, 0.3693, 0.8621]], "relaxed_in": "r²SCAN", "before_relaxation": {"source": "a calculated one from the Alexandria database", "space_group": "Pmc2_1", "cell": {"a": 4.437, "b": 8.359, "c": 5.551}, "sites": [["Pd", "2a", 0, 0.0466, 0], ["Pd", "2a", 0, 0.2958, 0.384], ["Pd", "2b", 0.5, 0.2082, 0.7431], ["Sn", "2b", 0.5, 0.1263, 0.267], ["Te", "2a", 0, 0.371, 0.8664]]}}, "notes_on_the_results": {"notes": ["Through its 1 Te, Pd1 shares corners with 5 Pd (Pd–Te–Pd 62 to 162°). Through its 3 Te, Pd2 shares edges with 2 Pd, and corners with 11 Pd (Pd–Te–Pd 62 to 162°). Through its 2 Te, Pd3 shares corners with 10 Pd (Pd–Te–Pd 65 to 121°). That count leaves out Sn.", "No lower state came from starting with parallel spins."]}, "run_times": {"relaxation_and_ground_state": ["The learned potential PET-MAD, first guess at the structure, which DFT may not use (10 atoms): 14 s on 4 vCPUs (Intel Xeon).", "r²SCAN single point, 5 runs (10 atoms): from 29 s (48 k-points, spin-polarised) to 60 s (450 k-points) on 4 vCPUs (Intel Xeon), summing to 3.6 min.", "r²SCAN relaxation, 2 runs (10 atoms): 27 s (180 k-points, 8 steps) and 33 s (450 k-points, 5 steps) on 16 vCPUs (Intel Xeon).", "r²SCAN single point with band energies (10 atoms, 240 k-points, bands at 212 k-points): 42 s on 16 vCPUs (Intel Xeon).", "r²SCAN single point with density of states (10 atoms, 108 k-points, 864-point k-mesh for the density of states): 27 s on 16 vCPUs (Intel Xeon).", "r²SCAN+SOC single point with density of states (10 atoms, 108 k-points, 864-point k-mesh for the density of states): 71 s on 16 vCPUs (Intel Xeon).", "Together these used 69 vCPU-minutes."]}}